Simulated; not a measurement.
{"formula": "C8H9F8N4NiSb", "space_group": "P4/nmm", "property": "Bader charges", "method": {"name": "r²SCAN+rVV10, with Bader's analysis of the density", "program": "our DFT code", "known_error": "In our tests on over 100 crystals, our DFT code's and VASP's mean charges of an element differed by 0.01 e in the median, and by about 0.3 e at most, in perchlorates, where our DFT code's match a calculation with all the electrons."}, "notes": ["Sites are numbered by element in the order of the structure's list, and are given only where an element's atoms differ by 0.05 e or more.", "A Bader charge is not an oxidation state: in a salt it's usually smaller, and in an alloy it also counts how the atoms share the space.", "Our own script averages the atoms' charges, and gives any maximum of the density on a bond between two like atoms of a non-metal or metalloid to those atoms.", "The values leave out spin–orbit coupling.", "The remaining notes are on the crystal's structure and ground state.", "Without a U, the gap in r²SCAN+rVV10 of a compound with moments on an open d shell can be several times too narrow.", "r²SCAN+rVV10 can choose the wrong magnetic order, or give one to a crystal that really has none."], "values": {"mean_charges_e": {"Ni": 1.34, "Sb": 3.39, "C": 0.57, "N": -1.3, "H": 0.21, "F": -0.74}, "charges_of_unlike_sites_e": {"H1": 0.74, "H2": 0.14, "F1": -0.71, "F2": -0.72, "F3": -0.78, "F4": -0.73}, "mean_basin_volumes_Å3": {"Ni": 8.9, "Sb": 8.2, "C": 9.2, "N": 12.8, "H": 4.5, "F": 15.4}}, "structure": {"origin_choice": 2, "cell": {"a": 9.774, "c": 6.394}, "sites": [["Ni", "2a", 0.75, 0.25, 0], ["Sb", "2c", 0.25, 0.25, 0.4042], ["C", "16k", 0.0254, 0.5747, 0.1702], ["N", "8g", 0.1003, 0.8997, 0], ["H", "2b", 0.75, 0.25, 0.5], ["H", "16k", 0.0463, 0.6338, 0.3092], ["F", "2c", 0.25, 0.25, 0.1102], ["F", "2c", 0.25, 0.25, 0.699], ["F", "4f", 0.75, 0.25, 0.3227], ["F", "8i", 0.25, 0.0554, 0.4073]], "relaxed_in": "r²SCAN+rVV10", "starting_structure": "a measured one from the Crystallography Open Database"}, "ground_state": {"method": "r²SCAN+rVV10", "program": "our DFT code", "energy_above_hull_meV_per_atom": 199, "magnetic_order": "antiferromagnetic"}, "run_times": {"this_property": ["Our DFT code, r²SCAN+rVV10 single point with Bader charges (124 atoms, 36 k-points, spin-polarised): 2.2 min on 16 vCPUs (Intel Xeon)."]}}